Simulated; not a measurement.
{"formula": "BiCuS2", "space_group": "Pm", "property": "relaxed structure and formation energy", "method": {"name": "r²SCAN", "program": "dft", "known_error": "On compounds other than oxides and halides in our tests, it missed measured formation enthalpies by 0.06 eV per atom and volumes by 1.6% on average. Its competing phases and elements may have used any of our builds. Put on one zero, their energies agreed within 0.13 meV per atom in nine of ten, but about one magnetic run in fifty ended in another state."}, "notes": ["A learned potential took the relaxation's first steps, and DFT finished it. No distortion of lower symmetry was looked for, except any that an order of spins or orbitals brings, so the crystal may be unstable against one.", "The values with spin–orbit coupling rest on a further run, with no atom moved. All the others leave it out. In our tests on four compounds of Pb, formation energies lay 0.12 eV per atom below measured enthalpies on average without the coupling, and 0.03 below with it.", "The hull is built from a list of measured and predicted phases of these elements, in the same method. Most of those were relaxed by a learned potential and then loosely by DFT, which in a few left the potential's cell as it was.", "In our tests the cohesive energies of 22 transition metals missed by 0.4 eV per atom on average, and a compound carries its elements' errors in proportion.", "Without spin–orbit coupling, which lowers free atoms of Tl, Pb, Bi and Po, the cohesive energy is too high.", "A label such as S1 counts that element's sites, in the structure's order.", "The formation energy is relative to rhombohedral Bi, fcc Cu and orthorhombic S₈.", "Its two gaps alone don't show whether spin–orbit coupling has inverted the bands.", "r²SCAN puts Cu's and Ag's filled d levels too high, so such a compound's gap is typically 0.6 to 1.1 eV too narrow, and can close."], "caution": "Some of these results are doubtful; see the notes after them.", "values": {"formation_energy_eV_per_atom": -0.306, "energy_above_hull_meV_per_atom": 55, "cohesive_energy_eV_per_atom": 3.33, "band_gap_eV": 0.41, "gap_is_direct": false, "least_direct_gap_eV": 0.91, "density_g_per_cm3": 6.25, "volume_Å3_per_atom": 22.36, "magnetic_order": "none", "formation_energy_with_spin_orbit_eV_per_atom": -0.246, "band_gap_with_spin_orbit_eV": 0.37, "least_direct_gap_with_spin_orbit_eV": 0.71, "dimensions_of_bonding": 3, "is_polar": true, "nearest_neighbours_Å": {"Cu–S": 2.28, "Bi–S": 2.58}, "neighbours": {"Bi": "4 S (1 at 2.58, 2 at 2.71 and 1 at 2.95 Å) [BiS₄, with angles of 89, 93, 96 and 132°]", "Cu": "4 S (2 at 2.28, 1 at 2.38 and 1 at 2.41 Å) [CuS₄ tetrahedron, angles 106 to 125°]", "S1": "2 Cu at 2.28 Å (125° apart) and 2 Bi at 2.58 and 2.95 Å", "S2": "2 Cu at 2.38 and 2.41 Å (108° apart) and 2 Bi at 2.71 Å"}, "shortest_distances_of_other_pairs_Å": {"Bi–Cu": 3.43, "Bi–Bi": 3.88, "Cu–Cu": 3.88}, "lowest_mixture_of_other_formulas": [{"formula": "Bi2S3", "space_group": "Pnma", "share_of_atoms": 0.625, "formation_energy_eV_per_atom": -0.427, "structure_is_from": "the Materials Project"}, {"formula": "Cu3S2", "space_group": "P-42_1m", "share_of_atoms": 0.312, "formation_energy_eV_per_atom": -0.267, "structure_is_by_analogy": true}, {"formula": "Cu", "share_of_atoms": 0.062}], "energy_above_that_mixture_meV_per_atom": 45}, "measured": ["Measured on CuBiS2 (Pnma): band gap 1.65 eV.", "Measured on CuBiS2 (Pnma): band gap 1.65 eV (approximate value).", "Measured on CuBiS2 (emplectite, Pnma): density 6.38 g/cm³.", "Measured on CuBiS2 (emplectite, Pnma): density 6.38 g/cm³ (298 K, specific gravity).", "Measured on CuBiS2 (emplectite, Pnma): density 6.38 g/cm³ (298 K).", "Measured on CuBiS2 (Pnma): formation enthalpy -0.3581 eV/atom (298 K, EMF).", "Measured on CuBiS2 (Pnma): formation enthalpy -138.2 kJ/mol (298 K, EMF).", "Measured on CuBiS2 (Pnma): formation enthalpy -138.2 kJ/mol, or -0.3581 eV/atom (298 K, EMF).", "Measured on CuBiS2 (Pnma): volume 21.81 Å³/atom (diffraction)."], "structure": {"cell": {"a": 3.884, "b": 4.037, "c": 5.91, "beta": 105.14}, "sites": [["Bi", "1a", 0, 0, 0], ["Cu", "1b", 0.3584, 0.5, 0.4714], ["S", "1a", 0.4314, 0, 0.656], ["S", "1b", 0.7652, 0.5, 0.2262]], "relaxed_in": "r²SCAN", "before_relaxation": {"source": "a calculated one from the Alexandria database", "space_group": "Pm", "cell": {"a": 3.883, "b": 4.071, "c": 5.935, "beta": 104.95}, "sites": [["Bi", "1a", 0, 0, 0], ["Cu", "1b", 0.3381, 0.5, 0.4695], ["S", "1a", 0.4199, 0, 0.6549], ["S", "1b", 0.7494, 0.5, 0.2211]]}}, "notes_on_the_results": {"notes": ["With a gap as narrow as this crystal's, r²SCAN can put the wrong valley lowest, as it does in Ge.", "Through its 4 S, Bi shares corners with 4 Bi (Bi–S–Bi 89 to 96°) and 8 Cu. Through its 4 S, Cu shares corners with 8 Bi and 4 Cu (Cu–S–Cu 108 to 125°).", "The crystal lies 55 meV per atom above another structure of this formula, a measured one (COD 9003581) in space group Pnma. That structure has a formation energy of −0.361 eV per atom and 22.0 Å³ per atom, and is listed with 16 atoms in its primitive cell. On its own mesh of k-points, that structure's gap is 0.8 eV in r²SCAN (a full calculation, which looks between those k-points, may find it up to 1 eV narrower, or closed).", "No moments survive from a start with parallel spins.", "The band gap is indirect, from a point near k = (0.23, 0, −0.23) to a point near k = (0.39, 0.5, −0.16). The least direct gap lies at the zone-boundary point k = (0, 0, 0.5). Here k is in the reciprocal axes of the conventional cell."]}, "run_times": {"relaxation_and_ground_state": ["The learned potential PET-MAD, first guess at the structure, which DFT may not use (4 atoms): 10 s on 4 vCPUs (AMD EPYC).", "r²SCAN single point, 4 runs (4 atoms): from 6 s (150 k-points) to 11 s (420 k-points) on 4 vCPUs (AMD EPYC), summing to 38 s.", "r²SCAN relaxation (4 atoms, 192 k-points, 8 steps): 17 s on 4 vCPUs (AMD EPYC).", "r²SCAN single point with band energies, 3 runs (4 atoms, 240 k-points): from 8 s (bands at 25 k-points) to 15 s (bands at 393 k-points) on 4 vCPUs (AMD EPYC), summing to 32 s.", "r²SCAN+SOC single point with band energies (4 atoms, 150 k-points, bands at 14 k-points): 15 s on 4 vCPUs (AMD EPYC).", "r²SCAN+SOC single point with band energies (4 atoms, 150 k-points, with a search for the band edges over many further k-points): 8 s on 16 vCPUs (AMD EPYC).", "Together these used 9.6 vCPU-minutes."]}}